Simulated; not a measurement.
{"formula": "LiEu4(CN2)3I3", "space_group": "P6_3/mmc", "property": "band gap", "method": {"name": "HSE06, without phonons or spin–orbit coupling", "program": "our DFT code", "known_error": "In our tests on three rock-salt chalcogenides of divalent europium, HSE06's gap was 1 to 1.5 eV narrower than the measured one, and we have no test on its other compounds."}, "notes": ["With divalent europium this gap depends on the code: VASP's is usually about 0.3 eV narrower than our DFT code's.", "Spin–orbit coupling, which is left out, may narrow this gap.", "In our tests on 207 iodides, it took 0.2 eV off the gap in the median, and up to 0.5.", "HSE06 with spin–orbit coupling isn't set up here for magnets.", "The remaining notes are on the crystal's structure and ground state.", "r²SCAN can make the volume of a compound of divalent Eu 5% too small.", "r²SCAN puts europium's filled 4f states too high, so the real gap may be much wider than r²SCAN's.", "The ground state's band edges weren't searched for again with spin–orbit coupling, so its gap with that may be too wide. The ground state's two gaps alone don't show whether spin–orbit coupling has inverted the bands.", "r²SCAN can choose the wrong magnetic order, or give one to a crystal that really has none."], "values": {"band_gap_eV": 2.23, "gap_type": "direct", "valence_top_at": "Γ", "conduction_bottom_at": "Γ", "least_direct_gap_eV": 2.23, "band_gap_with_spin_orbit_eV": null}, "structure": {"cell": {"a": 10.698, "c": 6.769}, "sites": [["Li", "2a", 0, 0, 0], ["Eu", "2c", "1/3", "2/3", 0.25], ["Eu", "6h", 0.7868, 0.5736, 0.25], ["C", "6g", 0.5, 0, 0], ["N", "12k", 0.4342, 0.8684, 0.5241], ["I", "6h", 0.1309, 0.2618, 0.25]], "relaxed_in": "r²SCAN", "starting_structure": "a measured one from the Crystallography Open Database"}, "ground_state": {"method": "r²SCAN", "program": "our DFT code", "energy_above_hull_meV_per_atom": 0, "band_gap_eV": 0.47, "band_gap_with_spin_orbit_eV": 0.27, "magnetic_order": "ferromagnetic"}, "notes_on_the_results": {"notes": ["Both edges belong to the majority spin."]}, "run_times": {"this_property": ["Our DFT code, HSE06 single point with band energies (34 atoms, 12 k-points, bands at 4 k-points, spin-polarised): 91 s on 32 vCPUs (AMD EPYC)."]}}